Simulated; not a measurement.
{"formula": "CsAuI2Br", "space_group": "I4/mmm", "property": "band gap", "method": {"name": "HSE06, without phonons or spin–orbit coupling, but for the values that name the coupling", "program": "dft", "known_error": "In our one test on a compound with trivalent Cu, Ag or Au, the mixed-valent AgO, HSE06's gap was a few tenths of an eV narrower than the measured one, though it often overstates other metals' gaps between d levels."}, "notes": ["HSE06's band edges were sought on its k-mesh, at points where the ground state's bands lie at or near their edges, and where its own levels pointed to a narrower gap. So a place that symmetry doesn't fix is usually taken from those bands, and is only rough.", "The change that spin–orbit coupling makes to the gap is from HSE06 made self-consistent with it.", "Coordinates of k are in the reciprocal axes of the conventional cell."], "values": {"band_gap_eV": 0.76, "gap_type": "indirect, but nearly direct", "valence_top_at": "near k = (0.42, 0, 0.02)", "conduction_bottom_at": "near k = (0.49, 0, 0.08)", "least_direct_gap_eV": 0.79, "least_direct_gap_at": "near k = (0.47, 0, 0.04)", "band_gap_with_spin_orbit_eV": 0.71, "least_direct_gap_with_spin_orbit_eV": 0.74}, "structure": {"cell": {"a": 8.154, "c": 11.45}, "sites": [["Cs", "4d", 0, 0.5, 0.25], ["Au", "2a", 0, 0, 0], ["Au", "2b", 0, 0, 0.5], ["I", "8h", 0.2324, 0.2324, 0], ["Br", "4e", 0, 0, 0.2854]], "relaxed_in": "r²SCAN+rVV10", "starting_structure": "a calculated one, made by putting other elements into a structure from the Materials Project or the Crystallography Open Database and relaxing it with the learned potential PET-OMat"}, "ground_state": {"method": "r²SCAN+rVV10", "program": "dft", "energy_above_hull_meV_per_atom": 0, "band_gap_eV": 0.52, "band_gap_with_spin_orbit_eV": 0.46, "magnetic_order": "none"}, "notes_on_the_results": {"notes": ["At their nearest, the two edges' k-points lie 0.07 Å⁻¹ apart.", "The coupling changes the ground state's gap by at most a third, and on average narrows its direct gaps by under a third of the least one, so the bands are taken not to be inverted by it.", "In hindsight, the test on AgO probably shows no error of HSE06's."]}, "run_times": {"this_property": ["HSE06 single point with band energies, 3 runs (10 atoms): from 11 s (16 k-points, bands at 4 k-points) to 22 s (75 k-points, bands at 5 k-points) on 16 vCPUs (AMD EPYC), summing to 48 s.", "HSE06+SOC single point with band energies (10 atoms, 3×3×3 k-mesh, bands at 3 k-points): 3.0 min on 32 vCPUs (Intel Xeon).", "Together these used 1.8 vCPU-hours."]}}